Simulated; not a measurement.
{"formula": "CeRhAs", "space_group": "Pnma", "property": "the elastic constants, and the bulk, shear and Young's moduli", "method": {"name": "small strains, starting from the crystal as relaxed in LDA", "program": "our DFT code", "run_in": "LDA", "as_run": ["Our DFT code strained the relaxed crystal, in LDA."], "by_quantity": ["bulk modulus: LDA, Hill's mean"], "in_general": "The cell is strained slightly along each independent direction, its atoms are relaxed, and the elastic constants are read from the stresses, in the ground state's own method and magnetic order. The moduli are Hill's means for a dense polycrystal at 0 K. They say how a perfect crystal gives at first, and nothing of when it yields or breaks. Our DFT code, VASP or ABINIT gives the forces and stresses, and our own scripts fit the constants to them. Outside our DFT code they also relax the atoms, and they correct VASP's stress for its cutoff."}, "notes": ["Our DFT code strained the relaxed crystal, in LDA."], "caution": "Some of these results are doubtful; see the notes after them.", "structure": {"cell": {"a": 7.295, "b": 4.31, "c": 7.195}, "sites": [["Ce", "4c", -0.0109, 0.25, 0.2218], ["Rh", "4c", 0.2434, 0.25, 0.5709], ["As", "4c", 0.2917, 0.25, 0.91]], "relaxed_in": "LDA", "starting_structure": "a measured one from the Crystallography Open Database"}, "values": {"bulk_modulus_in_GPa": 110, "shear_modulus_in_GPa": 37, "Young's_modulus_in_GPa": 99}, "notes_on_the_results": {"notes": ["Elastic constants in GPa (atoms relaxed under strains of about 2%, x along a and y in the plane of a and b): C₁₁ = 88.7, C₁₂ = 77.7, C₁₃ = 107, C₂₂ = 221, C₂₃ = 168, C₃₃ = 241, C₄₄ = 43.7, C₅₅ = 45.8, C₆₆ = 47.1.", "A polycrystal, by Hill's mean: bulk modulus 110 GPa, shear modulus 36.7 GPa, Young's modulus 99.1 GPa, Poisson's ratio 0.35. The crystal is so anisotropic that the mean is only a rough guide, since Reuss's and Voigt's bounds put the bulk modulus between 81.2 and 140 GPa.", "A strain moves atoms by up to 0.08 Å, so a constant may depend on the strain's size."]}, "run_times": {"this_calculation": ["Our DFT code, LDA relaxation in a fixed cell for the elastic constants, 7 runs (12 atoms, 1,600 k-points): from 1.8 min (4 steps) to 9.3 min (6 steps) on 16 vCPUs, summing to 36 min.", "Our DFT code, LDA single point for the elastic constants (12 atoms, 1,600 k-points): 84 s on 16 vCPUs (Intel Xeon).", "Together these used 10 vCPU-hours."]}}